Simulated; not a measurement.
{"formula": "Mg8RhGe2", "space_group": "C2/m", "property": "optical response and colour of a metal", "method": {"name": "r²SCAN", "program": "dft", "known_error": "In our tests on 21 metals, its reflectance near 633 nm missed the measured one by 4 percentage points in the median, but by 19 to 28 in copper, TiN and AuAl₂, and in an earlier test by 38 in VN."}, "notes": ["The spectrum is that of independent particles, without local fields or spin–orbit coupling. The free electrons' damping isn't calculated, but taken as 0.1 eV. The transitions between bands are smeared by 0.1 eV, and their lifetimes, which would smooth peaks and dips, are left out.", "A reflectance is a flat surface's at normal incidence, and the colour is that of its mirror reflection in daylight. They and ε are means over polarisations. The film is free-standing and has that mean ε, and the sunlight is AM1.5G. The sphere is far smaller than the wavelength, and a value for a range is a mean over photon energy.", "The lowest plasmon is taken as the first energy at which ε₁ rises through zero with an ε₂ under 2, or under 5 if that zero is sharp. The strongest peak of energy loss can lie far higher. Over 8 eV ε₁ often grazes zero, so the plasmon can be many eV wide, and another zero could have counted. Its energy hasn't been tested against measurement."], "structure": {"cell": {"a": 15.727, "b": 4.438, "c": 6.651, "beta": 113.22}, "sites": [["Mg", "4i", 0.0935, 0, 0.4358], ["Mg", "4i", 0.1609, 0, 0.9399], ["Mg", "4i", 0.3159, 0, 0.726], ["Mg", "4i", 0.4741, 0, 0.1969], ["Rh", "2a", 0, 0, 0], ["Ge", "4i", 0.32, 0, 0.3157]], "relaxed_in": "r²SCAN", "starting_structure": "a calculated one from the Alexandria database"}, "values": {"unscreened_plasma_energy_of_free_electrons_eV": 3.16, "least_unscreened_plasma_energy_over_polarisations_eV": 2.21, "polarisation_of_plasmon_and_onset": "in the direction in which the crystal conducts best", "lowest_plasmon_eV": 13.15, "interband_onset_eV": null, "reflectance_percent": {"450 nm": 63, "550 nm": 59, "633 nm": 59, "650 nm": 59}, "permittivity_at_633_nm": {"ε1": 3.9, "ε2": 30}, "interband_ε2": {"0.5 eV": 33, "0.75 eV": 24, "1 eV": 25, "1.25 eV": 34, "1.5 eV": 34, "2 eV": 30, "3 eV": 19, "5 eV": 4.3}, "colour_CIELAB": {"L*": 81, "a*": 1, "b*": -4, "C*": 4}, "sunlight_absorbed_by_an_opaque_piece_percent": 41, "daylight_through_a_10_nm_film_percent": 15, "width_of_hyperbolic_range_eV": 0.0, "absorption_of_a_small_sphere_in_water_um2_per_um3": {"400 to 700 nm": 10, "700 to 1350 nm": 3.5}, "mean_interband_ε2_from_800_to_2500_nm": 29}, "ground_state": {"method": "r²SCAN", "program": "dft", "energy_above_hull_meV_per_atom": 84, "magnetic_order": "none"}, "notes_on_the_results": {"notes": ["The free electrons' plasma energy is 3.16 eV (3.6 along b, 3.5 at 10° from a and 2.2 at 33° from c). The plasmon is given for light polarised in the direction in which the crystal conducts best. That polarisation's ε₁ first rises through zero at 0.80 eV, but with an ε₂ of 23 that is too damped to count as a plasmon. The lowest zero that is sharp, or has little loss, is the plasmon at 13.15 eV.", "Up to 8 eV, the mean ε₂ of the transitions between bands has a local peak of 35 at 1.4 eV. For light polarised in the direction in which the crystal conducts best, the ε₂ of the transitions between bands is already over 1 at 0.3 eV, the lowest energy that is looked at, so no onset is given. A clear window, in which it stays under 1 just above the plasmon, is looked for only where the plasmon lies under 5 eV.", "At 633 nm, by axis, ε is −2.8 + 24i at 6° from a, 4.2 + 34i nearly perpendicular to the ab plane and 10 + 34i along b.", "The absorption of a small sphere of it in water has no strong, clear peak between 0.5 and 5 eV, but rises to 92 μm² per μm³ by 5 eV. The sphere's plasmon needs ε₁ near −3.5 and a small ε₂.", "From 1.45 eV to 2.54 eV, ε₁ is negative for one polarisation and positive for another, and that is the widest of several such stretches. But to count as hyperbolic it has to be larger in size than ε₂ in both, and no such range is 0.05 eV wide. Within that stretch it comes nearest at 1.68 eV, where ε is −7.4 + 30i at 5° from a and 18 + 24i along b."]}, "run_times": {"this_property": ["r²SCAN single point with independent-particle optics (11 atoms, 320 k-points, 80-point k-mesh for the optics, 130 bands, k·p interpolation between the k-points): 18 s on 16 vCPUs (AMD EPYC)."]}}